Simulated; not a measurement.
{"material": "amorphous Ge₄₈As₂₀Se₃₂", "family": "selector and phase-change alloys", "design": {"base": "Ge", "second": "Se", "second_percent": 32, "third": "As", "third_percent": 20, "fourth": null, "fourth_percent": 0}, "nominal_atomic_percent": {"As": 20.0, "Ge": 48.0, "Se": 32.0}, "method": "One cell of this glass, which learned potentials quenched from the melt and DFT then relaxed. One cell's values scatter about the glass's. The melts were cooled under a load, which was chosen to bring six trial glasses near their measured densities. So fast a quench leaves more disorder than a real glass has, and the composition may really crystallise or unmix. VASP then calculated the cells in r²SCAN+rVV10 at one k-point, without spin. A cell counts as relaxed if no force is over 0.15 eV/Å. A learned potential proposes how the ions follow a strain or a field, and directions in which it slides are pinned. That can leave one cell's modulus a fifth too high. The moduli are Voigt's averages, an upper bound. Neighbours are counted within 0.4 Å of the sum of their covalent radii but not across four-membered rings, and their means are over the atoms. The mean bond length averages each kind of bond's median. The formation energy is from the elements' crystals and molecules, whose runs had their own cutoff and k-meshes, with no correction. The electrons' responses are plain r²SCAN's. The spectrum is of independent electrons on a finer mesh, with the empty bands raised by HSE06's shift. Tauc's line is fitted where α is 100,000 to 400,000 per cm. The index is at 1550 nm, from that spectrum alone. The index leaves out the defects' absorption, below the Tauc gap or under 0.25 eV in r²SCAN. A nearly gapless cell's index can be a fifth from the others'.", "check_against_measurements": {"summary": "Against measurements on chalcogenide films and glasses, this method's mean error, and its root-mean-square error in a change, were: density 3% low and 4% (32 cases, and 1 with no value); Young's modulus 14% low and 20% (32 cases); index 7% high and 11% (18 cases); dielectric constant κ 4% high and 24% (8 cases, and 2 with no value); Tauc gap 22% low and 29% (27 cases). Over amorphous materials of all sorts, they were 1% high and 2% for 50 bond lengths, and 1% high and 13% for 53 coordination numbers. Between like materials the Tauc gap did no better than predicting no change. There were too few cases to judge dielectric constant κ. No formation energy or thermal conductivity was compared.", "properties": {"density": {"bar": "met", "least_change_taken_as_resolved": "10%"}, "Young's modulus": {"bar": "missed, with an error in a change of 20%, against a bar of 13% and 44% for predicting no change", "least_change_taken_as_resolved": "22%"}, "refractive index": {"bar": "missed, with an error in a change of 11%, against a bar of 3.5% and 22% for predicting no change", "least_change_taken_as_resolved": "13%"}, "mean bond length": {"bar": "missed, with an error in a change of 2.7% among films, against a bar of 2% and 22% for predicting no change", "least_change_taken_as_resolved": "4%"}, "mean coordination number": {"bar": "missed, with an error in a change of 13% (15% among films), against a bar of 10% and 69% for predicting no change", "least_change_taken_as_resolved": "17%"}}, "failed": {"Tauc gap, between like materials": "an error in a change of 29%, against a bar of 9% and 24% for predicting no change"}}, "atoms_in_the_cell": {"As": 20, "Ge": 48, "Se": 32}, "density_g_per_cm3": 4.819, "youngs_modulus_gpa": 37.339, "mean_coordination": 3.16, "mean_bond_length_angstrom": 2.457, "formation_energy_ev_per_atom": -0.039, "bulk_modulus_gpa": 26.026, "shear_modulus_gpa": 14.807, "failures": [], "structure_from_the_learned_potential": {"cubic_cell_side_angstrom": 13.794, "positions_angstrom": {"As": [[2.516, 6.291, 2.601], [2.835, 3.78, 3.041], [7.898, 13.222, 1.91], [6.746, 10.711, 7.674], [10.596, 2.427, 11.112], [13.616, 5.082, 5.419], [5.355, 5.585, 12.186], [4.348, 1.005, 12.115], [7.987, 1.359, 0.32], [6.256, 8.422, 6.842], [2.228, 4.236, 13.239], [10.917, 12.765, 12.961], [0.221, 5.676, 7.814], [0.835, 2.25, 10.615], [2.541, 8.573, 13.179], [4.591, 4.288, 0.29], [10.169, 3.032, 7.435], [8.86, 13.453, 5.979], [10.427, 2.327, 3.412], [12.941, 6.671, 0.408]], "Ge": [[2.314, 8.157, 10.747], [13.717, 11.427, 11.093], [5.086, 5.878, 2.319], [12.466, 1.08, 10.129], [0.747, 11.148, 6.307], [10.71, 6.139, 10.669], [5.544, 13.299, 10.597], [8.512, 7.978, 5.989], [10.301, 1.315, 13.3], [11.773, 2.283, 1.343], [7.377, 5.171, 8.809], [3.499, 11.751, 4.052], [0.697, 3.249, 8.307], [12.474, 12.246, 7.314], [0.636, 7.055, 4.139], [1.071, 3.354, 1.482], [7.675, 1.769, 8.259], [2.673, 9.363, 2.04], [8.479, 2.979, 2.047], [11.847, 12.449, 9.813], [12.554, 7.926, 10.562], [3.878, 6.871, 9.343], [10.058, 10.105, 10.323], [7.952, 4.255, 5.112], [1.191, 10.032, 9.584], [9.578, 9.712, 4.599], [9.925, 11.902, 1.232], [4.816, 2.633, 10.305], [1.555, 8.773, 5.744], [7.954, 8.579, 10.552], [6.165, 9.694, 11.869], [10.541, 4.35, 5.156], [9.772, 6.079, 3.066], [6.302, 7.397, 9.066], [10.566, 8.452, 2.708], [10.359, 11.504, 6.182], [2.343, 6.972, 7.388], [12.341, 2.081, 7.894], [3.468, 4.8, 10.675], [9.549, 0.047, 3.66], [2.332, 0.153, 10.633], [1.602, 6.461, 0.276], [7.021, 11.88, 5.506], [2.047, 4.113, 5.292], [12.999, 8.155, 2.44], [9.841, 5.175, 8.54], [8.939, 11.857, 11.747], [4.87, 7.89, 13.048]], "Se": [[5.085, 13.176, 5.112], [8.818, 6.785, 11.948], [11.385, 12.395, 3.082], [0.08, 1.199, 1.607], [2.3, 2.314, 6.791], [7.259, 3.297, 10.377], [7.571, 6.545, 4.199], [0.301, 10.208, 2.171], [5.028, 0.852, 8.574], [12.766, 4.663, 1.852], [3.723, 11.586, 1.734], [3.685, 5.789, 5.811], [9.147, 10.369, 7.994], [6.702, 2.873, 3.612], [8.844, 5.086, 1.042], [7.082, 11.413, 13.247], [10.428, 6.826, 6.892], [13.065, 9.021, 8.47], [12.712, 9.547, 12.342], [1.448, 12.74, 4.676], [11.85, 4.37, 11.814], [12.514, 0.527, 6.087], [6.447, 3.858, 6.979], [7.926, 13.485, 10.256], [2.43, 11.294, 8.012], [0.64, 6.426, 10.814], [1.212, 12.764, 12.527], [7.526, 10.485, 3.638], [3.635, 9.402, 4.654], [9.688, 9.548, 0.798], [4.641, 11.029, 10.531], [5.83, 8.021, 1.374]]}}, "structure_relaxed_by_dft": {"cubic_cell_side_angstrom": 13.731, "positions_angstrom": {"As": [[2.527, 6.129, 2.491], [2.914, 3.666, 2.934], [7.869, 13.191, 1.916], [6.655, 10.681, 7.652], [10.552, 2.412, 11.038], [13.633, 4.974, 5.307], [5.461, 5.656, 12.092], [4.316, 0.958, 12.163], [7.942, 1.37, 0.324], [6.207, 8.387, 6.806], [2.223, 4.173, 12.958], [10.908, 12.752, 12.935], [0.279, 5.646, 7.682], [0.889, 2.289, 10.605], [2.459, 8.514, 13.081], [4.607, 4.283, 0.193], [10.08, 3.01, 7.557], [8.78, 13.402, 5.993], [10.369, 2.328, 3.472], [12.806, 6.522, 0.361]], "Ge": [[2.286, 8.17, 10.632], [13.61, 11.417, 11.015], [5.087, 5.798, 2.241], [12.492, 1.091, 10.136], [0.713, 11.071, 6.207], [10.651, 6.157, 10.637], [5.534, 13.234, 10.6], [8.467, 7.979, 5.954], [10.271, 1.347, 13.252], [11.722, 2.251, 1.395], [7.341, 5.207, 8.835], [3.452, 11.644, 3.964], [0.783, 3.264, 8.27], [12.439, 12.24, 7.292], [0.681, 6.966, 4.06], [1.119, 3.196, 1.375], [7.62, 1.842, 8.288], [2.635, 9.265, 1.957], [8.437, 2.959, 2.092], [11.702, 12.477, 9.78], [12.489, 7.898, 10.446], [3.873, 6.868, 9.26], [10.005, 10.044, 10.339], [7.904, 4.268, 5.18], [1.18, 10.057, 9.48], [9.566, 9.718, 4.587], [9.897, 11.87, 1.241], [4.768, 2.606, 10.369], [1.554, 8.705, 5.668], [7.904, 8.604, 10.597], [6.058, 9.698, 11.866], [10.505, 4.342, 5.27], [9.728, 6.06, 3.111], [6.292, 7.437, 9.08], [10.498, 8.415, 2.684], [10.287, 11.474, 6.238], [2.397, 6.937, 7.272], [12.324, 2.108, 7.918], [3.527, 4.842, 10.667], [9.509, 0.053, 3.679], [2.33, 0.082, 10.606], [1.552, 6.335, 0.192], [6.952, 11.832, 5.473], [2.138, 4.033, 5.198], [12.92, 8.024, 2.397], [9.781, 5.212, 8.526], [8.878, 11.834, 11.753], [4.815, 7.859, 13.001]], "Se": [[4.966, 13.094, 5.108], [8.812, 6.824, 11.991], [11.339, 12.308, 3.126], [0.021, 1.092, 1.76], [2.359, 2.265, 6.749], [7.245, 3.342, 10.415], [7.492, 6.537, 4.206], [0.265, 10.094, 2.053], [4.91, 0.862, 8.628], [12.744, 4.537, 1.848], [3.742, 11.472, 1.648], [3.745, 5.749, 5.704], [9.065, 10.268, 8.004], [6.691, 2.821, 3.708], [8.784, 5.065, 1.078], [6.965, 11.445, 13.216], [10.406, 6.834, 6.819], [12.987, 9.015, 8.367], [12.648, 9.471, 12.254], [1.368, 12.599, 4.487], [11.812, 4.351, 11.72], [12.472, 0.604, 6.072], [6.369, 3.892, 7.041], [7.914, 13.36, 10.135], [2.437, 11.284, 7.876], [0.628, 6.416, 10.692], [1.094, 12.725, 12.541], [7.482, 10.452, 3.605], [3.646, 9.326, 4.576], [9.606, 9.545, 0.787], [4.59, 10.98, 10.431], [5.868, 7.957, 1.361]]}}, "run_times": ["melt and quench on a learned NEP in LAMMPS, and an anneal on PET-MAD-S 1.6, 6 runs (100 atoms): 1,179 to 1,798 s each on 4 vCPUs (AMD EPYC).", "r²SCAN+rVV10 relaxation in VASP, 6 runs (100 atoms): 388 to 1,644 s each on 16 vCPUs (AMD EPYC, Intel Xeon).", "r²SCAN response to a field in VASP, 3 runs (100 atoms): 1,232 to 3,698 s each on 16 vCPUs (AMD EPYC, Intel Xeon).", "r²SCAN+rVV10 force constants in VASP, 3 runs (100 atoms): 473 to 1,291 s each on 16 vCPUs (AMD EPYC).", "r²SCAN+rVV10 elastic constants in VASP, 6 runs (100 atoms): 587 to 1,354 s each on 16 vCPUs (AMD EPYC, Intel Xeon).", "HSE06 levels in VASP, 4 runs (100 atoms): 128 to 253 s each on 16 vCPUs (AMD EPYC, Intel Xeon).", "r²SCAN optical spectrum in VASP, 4 runs (100 atoms): 307 to 582 s each on 16 vCPUs (AMD EPYC, Intel Xeon).", "r²SCAN response to a field in VASP, with no result: 112 s on 16 vCPUs (AMD EPYC)."]}